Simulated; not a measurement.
{"formula": "Sr6Bi2Al12O27", "space_group": "R3", "property": "band gap under pressure", "method": {"name": "r²SCAN, from cells of slightly less and more volume with the shape and atoms relaxed, at 0 K", "program": "dft", "known_error": "In our tests of r²SCAN on nine mostly stiff crystals without moments, the gap's dE/d ln V was on average 1.0 eV from the measured one and its dE/dP 7 meV per GPa, though a soft crystal's error per GPa can be many times that."}, "notes": ["The slopes leave out spin–orbit coupling, which can change them.", "The remaining notes are on the crystal's structure and ground state.", "With spin–orbit coupling a gap in r²SCAN is usually too narrow, so it needn't be nearer the real one than the gap without."], "caution": "The crystal's structure or ground state is in some doubt; see the notes after the results.", "structure": {"cell": {"a": 17.777, "c": 7.138}, "sites": [["Sr", "9b", 0.0815, 0.5201, 0], ["Sr", "9b", 0.1923, 0.7762, 0.8184], ["Bi", "3a", 0, 0, 0.0124], ["Bi", "3a", 0, 0, 0.4345], ["Al", "9b", 0.0202, 0.2809, 0.9578], ["Al", "9b", 0.0721, 0.686, 0.1866], ["Al", "9b", 0.0775, 0.878, 0.7805], ["Al", "9b", 0.1959, 0.0772, 0.7059], ["O", "9b", 0.0138, 0.7322, 0.2828], ["O", "9b", 0.0287, 0.1475, 0.6342], ["O", "9b", 0.0554, 0.593, 0.3053], ["O", "9b", 0.062, 0.3841, 0.8606], ["O", "9b", 0.0765, 0.5147, 0.6252], ["O", "9b", 0.0912, 0.0027, 0.2268], ["O", "9b", 0.1303, 0.391, 0.5082], ["O", "9b", 0.1499, 0.1226, 0.8608], ["O", "9b", 0.1836, 0.7649, 0.1881]], "relaxed_in": "r²SCAN", "starting_structure": "a calculated one from the Materials Project"}, "values": {"gap_slope_with_pressure_meV_per_GPa": 20.3, "gap_slope_with_log_volume_eV": -1.82, "least_direct_gap_slope_with_log_volume_eV": -1.75, "hydrostatic_bulk_modulus_GPa": 89.8}, "ground_state": {"method": "r²SCAN", "program": "dft", "energy_above_hull_meV_per_atom": 0, "band_gap_eV": 4.02, "band_gap_with_spin_orbit_eV": 3.47, "magnetic_order": "none"}, "notes_on_the_results": {"notes": ["With 2% less and more volume (steps of 0.02 in ln V), and the shape and atoms relaxed, the pressure changes by +1.89 and −1.71 GPa, which is a bulk modulus of 89.8 GPa. Each 1% of volume changes a by 0.32% and c by 0.35%.", "The r²SCAN gap changes by +36 meV when squeezed and by −37 meV when stretched, so dE/d ln V is −1.82 eV and dE/dP is 20.3 meV per GPa.", "The least direct gap changes by +34 meV when squeezed and by −36 meV when stretched, so its dE/d ln V is −1.75 eV and its dE/dP is 19.5 meV per GPa.", "The remaining notes are on the crystal's structure and ground state.", "The ground state's band edges weren't searched for again with spin–orbit coupling, so its gap with that may be too wide.", "Without spin–orbit coupling, a wide gap in r²SCAN of an oxide of Bi is typically within about 10% of the measured edge of absorption."]}, "run_times": {"this_property": ["r²SCAN relaxation in a fixed cell, 5 runs (47 atoms, 112 k-points): from 75 s (3 steps) to 1.9 min (6 steps) on 16 vCPUs (AMD EPYC), summing to 7.7 min.", "r²SCAN single point with band energies, 3 runs (47 atoms, 16 k-points): from 19 s (bands at 10 k-points) to 26 s (bands at 27 k-points) on 16 vCPUs (AMD EPYC), summing to 66 s.", "Together these used 2.3 vCPU-hours."]}}